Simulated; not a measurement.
{"material": "amorphous As₁₇Se₅₈Te₁₃S₁₂", "family": "infrared chalcogenide glasses", "design": {"base": "Se", "second": "S", "second_percent": 12, "third": "Te", "third_percent": 13, "fourth": "As", "fourth_percent": 17}, "nominal_atomic_percent": {"As": 17.0, "S": 12.0, "Se": 58.0, "Te": 13.0}, "method": "One cell of this glass, which learned potentials quenched from the melt and DFT then relaxed. One cell's values scatter about the glass's. The melts were cooled under a load, which was chosen to bring six trial glasses near their measured densities. So fast a quench leaves more disorder than a real glass has, and the composition may really crystallise or unmix. VASP then calculated the cells in r²SCAN+rVV10 at one k-point, without spin. A cell counts as relaxed if no force is over 0.15 eV/Å. A learned potential proposes how the ions follow a strain or a field, and directions in which it slides are pinned. That can leave one cell's modulus a fifth too high. The moduli are Voigt's averages, an upper bound. Neighbours are counted within 0.4 Å of the sum of their covalent radii but not across four-membered rings, and their means are over the atoms. The mean bond length averages each kind of bond's median. The formation energy is from the elements' crystals and molecules, whose runs had their own cutoff and k-meshes, with no correction. The electrons' responses are plain r²SCAN's. The spectrum is of independent electrons on a finer mesh, with the empty bands raised by HSE06's shift. Tauc's line is fitted where α is 100,000 to 400,000 per cm. The index is at 1550 nm, from that spectrum alone. The index leaves out the defects' absorption, below the Tauc gap or under 0.25 eV in r²SCAN. A nearly gapless cell's index can be a fifth from the others'.", "check_against_measurements": {"summary": "Against measurements on chalcogenide films and glasses, this method's mean error, and its root-mean-square error in a change, were: density 3% low and 4% (32 cases, and 1 with no value); Young's modulus 14% low and 20% (32 cases); index 7% high and 11% (18 cases); dielectric constant κ 4% high and 24% (8 cases, and 2 with no value); Tauc gap 22% low and 29% (27 cases). Over amorphous materials of all sorts, they were 1% high and 2% for 50 bond lengths, and 1% high and 13% for 53 coordination numbers. Between like materials the Tauc gap did no better than predicting no change. There were too few cases to judge dielectric constant κ. No formation energy or thermal conductivity was compared.", "properties": {"density": {"bar": "met", "least_change_taken_as_resolved": "10%"}, "Young's modulus": {"bar": "missed, with an error in a change of 20%, against a bar of 13% and 44% for predicting no change", "least_change_taken_as_resolved": "22%"}, "refractive index": {"bar": "missed, with an error in a change of 11%, against a bar of 3.5% and 22% for predicting no change", "least_change_taken_as_resolved": "13%"}, "mean bond length": {"bar": "missed, with an error in a change of 2.7% among films, against a bar of 2% and 22% for predicting no change", "least_change_taken_as_resolved": "4%"}, "mean coordination number": {"bar": "missed, with an error in a change of 13% (15% among films), against a bar of 10% and 69% for predicting no change", "least_change_taken_as_resolved": "17%"}}, "failed": {"Tauc gap, between like materials": "an error in a change of 29%, against a bar of 9% and 24% for predicting no change"}}, "atoms_in_the_cell": {"As": 16, "S": 12, "Se": 57, "Te": 13}, "density_g_per_cm3": 4.25, "youngs_modulus_gpa": 12.486, "mean_coordination": 2.204, "mean_bond_length_angstrom": 2.419, "formation_energy_ev_per_atom": 0.04, "refractive_index": 2.912, "tauc_gap_ev": 1.171, "bulk_modulus_gpa": 10.799, "shear_modulus_gpa": 4.775, "electronic_dielectric_constant": 8.158, "hse06_gap_between_levels_at_gamma_ev": 1.078, "failures": [], "structure_from_the_learned_potential": {"cubic_cell_side_angstrom": 14.322, "positions_angstrom": {"As": [[11.163, 4.384, 10.712], [12.189, 9.467, 4.296], [13.518, 0.95, 11.235], [13.408, 14.246, 1.781], [4.964, 7.017, 8.775], [5.445, 6.469, 5.301], [2.468, 1.784, 11.096], [10.771, 8.282, 7.304], [1.197, 13.662, 4.832], [6.358, 9.88, 2.181], [7.096, 2.336, 1.417], [12.415, 3.521, 7.27], [6.321, 12.219, 14.111], [9.457, 8.86, 1.732], [1.13, 9.454, 5.754], [4.312, 4.384, 10.982]], "S": [[13.134, 5.289, 11.479], [0.58, 2.035, 9.848], [13.009, 7.949, 7.313], [0.614, 11.766, 11.069], [5.22, 11.734, 1.769], [2.173, 7.537, 6.389], [2.947, 10.299, 4.689], [8.429, 10.858, 2.066], [12.098, 0.06, 5.129], [3.475, 4.153, 8.871], [5.306, 3.743, 1.705], [6.372, 10.304, 13.018]], "Se": [[13.983, 12.272, 0.548], [6.97, 12.774, 5.937], [14.163, 5.613, 0.819], [0.172, 5.988, 9.91], [9.627, 14.069, 10.451], [13.766, 8.182, 9.37], [11.787, 9.395, 1.934], [6.173, 1.03, 3.211], [2.631, 3.44, 4.753], [7.656, 6.63, 11.039], [4.36, 6.804, 11.12], [14.207, 11.97, 9.003], [4.276, 13.118, 13.104], [10.908, 7.526, 5.001], [12.394, 12.88, 3.547], [9.819, 7.551, 10.694], [1.532, 0.317, 12.703], [11.58, 2.088, 10.149], [4.417, 6.9, 3.152], [12.285, 12.595, 13.246], [4.637, 12.009, 10.068], [5.52, 5.069, 14.272], [4.944, 2.609, 8.141], [9.592, 9.383, 13.672], [0.005, 8.489, 3.84], [1.796, 11.847, 7.587], [13.941, 1.973, 13.419], [7.054, 6.66, 0.677], [8.195, 8.945, 5.042], [3.731, 8.475, 14.287], [1.657, 8.806, 0.912], [9.13, 0.745, 8.302], [10.934, 7.65, 12.751], [6.677, 3.762, 7.06], [10.262, 12.348, 0.009], [10.082, 1.557, 13.593], [8.169, 3.113, 11.982], [10.753, 10.714, 7.058], [9.878, 0.137, 1.144], [8.765, 3.791, 2.632], [2.146, 11.906, 3.423], [7.735, 6.619, 4.69], [11.04, 5.118, 8.397], [6.085, 9.854, 4.642], [10.336, 3.081, 6.033], [2.722, 7.873, 8.536], [7.59, 4.513, 10.084], [2.251, 3.979, 12.178], [3.04, 0.614, 5.651], [2.002, 4.739, 1.016], [13.459, 5.043, 5.727], [1.255, 0.515, 2.686], [5.129, 10.77, 8.082], [0.188, 7.589, 13.855], [6.409, 9.011, 8.867], [5.832, 4.107, 4.899], [1.152, 9.709, 11.631]], "Te": [[9.295, 5.353, 0.675], [11.157, 10.832, 9.554], [11.117, 1.992, 3.899], [2.192, 5.651, 3.458], [3.38, 13.783, 8.117], [6.9, 0.956, 11.734], [3.899, 10.116, 12.147], [8.234, 14.281, 4.362], [4.826, 1.279, 13.582], [11.764, 3.406, 14.095], [8.685, 11.692, 10.387], [6.75, 14.23, 8.065], [0.043, 3.143, 4.285]]}}, "structure_relaxed_by_dft": {"cubic_cell_side_angstrom": 14.464, "positions_angstrom": {"As": [[11.176, 4.027, 10.645], [12.356, 9.606, 4.223], [13.631, 0.739, 11.28], [13.483, 14.428, 1.529], [4.745, 7.207, 8.783], [5.516, 6.889, 5.347], [2.475, 1.745, 11.072], [11.155, 8.501, 7.445], [1.286, 13.821, 4.265], [6.65, 10.195, 2.252], [7.396, 2.288, 2.0], [12.627, 3.303, 7.248], [6.615, 12.658, 14.344], [9.662, 8.724, 1.753], [1.299, 9.751, 5.676], [4.193, 4.475, 10.823]], "S": [[13.03, 4.922, 11.699], [0.489, 2.041, 9.955], [13.374, 8.195, 7.818], [0.913, 11.719, 11.056], [5.903, 12.276, 2.055], [2.283, 7.762, 6.215], [3.11, 10.627, 4.564], [8.844, 10.787, 2.228], [12.233, 14.144, 5.036], [3.21, 4.396, 8.735], [5.537, 3.71, 1.899], [6.659, 10.625, 13.438]], "Se": [[14.056, 12.452, 0.264], [6.529, 12.828, 6.369], [0.161, 5.899, 0.411], [14.426, 5.928, 10.351], [8.705, 13.311, 11.279], [13.491, 8.1, 10.01], [12.013, 9.185, 1.882], [6.414, 1.375, 4.009], [2.627, 3.552, 4.571], [7.776, 6.854, 10.994], [4.234, 6.902, 11.149], [0.384, 11.902, 8.912], [4.445, 13.409, 13.5], [11.254, 7.673, 5.174], [12.756, 12.869, 3.301], [10.088, 7.375, 10.793], [1.643, 0.228, 12.638], [11.597, 1.695, 10.219], [4.533, 7.063, 3.076], [12.32, 12.661, 13.135], [4.929, 12.275, 10.397], [5.844, 4.907, 0.075], [4.608, 2.845, 7.996], [9.735, 9.167, 13.808], [0.14, 8.84, 3.79], [2.073, 12.973, 7.722], [13.957, 1.763, 13.47], [7.34, 6.556, 0.772], [8.328, 9.239, 5.319], [3.781, 9.481, 0.18], [1.504, 9.391, 0.394], [8.596, 0.078, 9.293], [10.985, 7.302, 12.982], [6.523, 3.966, 7.194], [10.429, 12.219, 14.405], [9.868, 1.302, 13.739], [8.107, 3.236, 12.081], [11.17, 10.918, 7.099], [9.995, 14.282, 1.11], [8.98, 3.9, 3.049], [2.379, 12.035, 3.053], [7.842, 6.919, 4.871], [11.386, 4.978, 8.422], [6.269, 10.131, 4.734], [10.502, 2.536, 6.284], [2.464, 7.921, 8.421], [7.62, 4.665, 10.223], [2.346, 3.916, 12.248], [3.147, 0.537, 5.309], [2.192, 4.869, 0.946], [13.429, 4.862, 5.583], [1.32, 0.56, 2.171], [4.471, 10.966, 8.518], [0.787, 7.635, 13.41], [6.061, 9.236, 8.578], [5.834, 4.485, 5.02], [1.846, 9.75, 11.296]], "Te": [[9.524, 5.177, 0.878], [11.584, 11.257, 9.59], [11.004, 1.597, 4.004], [2.283, 5.855, 3.356], [1.644, 1.059, 7.352], [6.334, 1.444, 12.215], [4.394, 10.178, 12.11], [8.203, 14.229, 5.02], [4.766, 1.23, 0.126], [11.692, 3.027, 14.078], [9.116, 10.856, 10.67], [6.207, 14.38, 8.413], [0.109, 3.178, 4.049]]}}, "run_times": ["melt and quench on a learned NEP in LAMMPS, and an anneal on PET-MAD-S 1.6, 6 runs (98 to 102 atoms): 1,184 to 1,648 s each on 4 vCPUs (AMD EPYC).", "r²SCAN+rVV10 relaxation in VASP, 6 runs (98 to 102 atoms): 674 to 1,996 s each on 16 vCPUs (AMD EPYC, Intel Xeon).", "r²SCAN response to a field in VASP (98 atoms): 2,174 s on 16 vCPUs (AMD EPYC).", "r²SCAN+rVV10 force constants in VASP (98 atoms): 869 s on 16 vCPUs (Intel Xeon).", "r²SCAN+rVV10 elastic constants in VASP, 6 runs (98 to 102 atoms): 1,030 to 1,951 s each on 16 vCPUs (AMD EPYC, Intel Xeon).", "HSE06 levels in VASP, 4 runs (98 to 102 atoms): 215 to 310 s each on 16 vCPUs (AMD EPYC, Intel Xeon).", "r²SCAN optical spectrum in VASP, 4 runs (98 to 102 atoms): 563 to 1,067 s each on 16 vCPUs (AMD EPYC, Intel Xeon).", "r²SCAN response to a field in VASP, with no result, 3 runs: 84 to 105 s each on 16 vCPUs (AMD EPYC, Intel Xeon)."]}